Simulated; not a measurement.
{"formula": "Al7BN8", "space_group": "Cm", "property": "a dopant's or impurity's charge states, levels and formation energy", "of": {"defect": "Co on B's site"}, "series": ["Guests on B's site in Al7BN8 (Cm)", "Co on B's site in different crystals"], "results": {"r²SCAN": {"method": {"name": "r²SCAN supercell at one k-point, searched from several starting structures in PBEsol, corrected for its size, and set against HSE06's band edges, with the energies of the states that are stable or nearly so from a larger supercell of 240 atoms", "program": "VASP 6.6.1 for the supercells and the alignment of the band edges, and our DFT code for the host's permittivities, gap in HSE06 and competing phases, with our own scripts for the search, the relaxations and the size correction", "known_error": "As it's run here, against 45 measured levels of 3d metals on a site (19 in Si or Ge), this method was 0.21 eV off on average, or 17% of the gap (101% at worst), and mostly too high, where guessing mid-gap is 24% off. Any that it didn't find in the gap (8) count as at its edge. That missed our pass mark, since it often mistook the change from one guest to another. As it's run here, 30 levels of 3d metals were 0.19 eV from measured ones on average, or 22% of their mean depth, and mostly too high. Any that it didn't find in the gap (1) count as at its edge. The tests of the method as it's run here weren't blind: the calculation, and our rules for which values count, were refined after results on those cases had been seen, though nothing was fitted to them. With earlier builds and no larger supercell, a blind test passed our mark on 28 levels of Ti to Cu, nearly all in tetrahedral semiconductors, whose depths were 0.18 eV from measured ones on average (21% of the mean depth), though both in gaps of over 3.5 eV were 0.8 eV too high. Formation energies were checked only for 8 interstitial 3d metals in Si, and were 0.43 eV (16%) from measured ones on average, and mostly too low.", "formation_energies": "They are VASP's, all lowered by 0.08 eV, which is our DFT code's difference from it on single points at a charge of −1, each with its own elements. That is because VASP's PAW files here are lighter."}, "values": {"host_band_gap_in_HSE06_eV": 5.08, "stable_charges": [2, 1, 0, -1, -2], "transition_levels": [{"charges": "+2/+1", "above_valence_band_eV": 0.27, "below_conduction_band_eV": 4.82}, {"charges": "+1/0", "above_valence_band_eV": 0.89, "below_conduction_band_eV": 4.2}, {"charges": "0/-1", "above_valence_band_eV": 2.04, "below_conduction_band_eV": 3.04}, {"charges": "-1/-2", "above_valence_band_eV": 4.76, "below_conduction_band_eV": 0.32}], "formation_energy_with_fermi_level_at_valence_band_top_eV": {"+2": -1.16, "+1": -0.89, "0": 0.0, "-1": 2.04, "-2": 6.8, "-3": 12.32, "-4": 17.56}, "formation_energy_with_fermi_level_in_mid_gap_eV": -0.5, "growth_for_these_energies": {"favours_the_defect": "most", "chemical_potentials_from_elements_at_0_K_eV": {"Co": 0.0, "B": -1.72}, "in_equilibrium_with": ["the phases into which the crystal would decompose, in its place", "elemental Co", "N₂ gas at 1000 K and 1 bar", "solid BN from the Materials Project"]}, "unpaired_electrons": {"+2": 0, "+1": 5, "0": 4, "-1": 3, "-2": 2}, "capture_of_a_carrier": {"charge_before": 0, "captures": "electron", "zero_phonon_line_eV": 3.04, "relaxation_energy_eV": 0.59, "mean_phonon_energy_meV": 89, "huang_rhys_factor": 6.7, "classical_barrier_to_nonradiative_capture_eV": 2.54, "emission_peak_if_radiative_eV": 2.45, "emission_width_at_300_K_eV": 0.56}}, "bader_charges": {"method": "Bader's partition of r²SCAN's density in our DFT code, on VASP's structures and spins, in units of e. They are usually much smaller than formal charges.", "by_the_cell's_charge": {"+2": {"guest": 1.31, "atom_that_it_replaces": 2.16, "nearest_neighbours": [{"element": "N", "count": 4, "mean_charge": -1.89, "in_the_perfect_crystal": -2.41}]}, "+1": {"guest": 1.46, "atom_that_it_replaces": 2.16, "nearest_neighbours": [{"element": "N", "count": 4, "mean_charge": -2.09, "in_the_perfect_crystal": -2.41}]}, "0": {"guest": 1.35, "atom_that_it_replaces": 2.16, "nearest_neighbours": [{"element": "N", "count": 4, "mean_charge": -2.23, "in_the_perfect_crystal": -2.41}]}, "−1": {"guest": 1.09, "atom_that_it_replaces": 2.16, "nearest_neighbours": [{"element": "N", "count": 4, "mean_charge": -2.34, "in_the_perfect_crystal": -2.41}]}, "−2": {"guest": 0.65, "atom_that_it_replaces": 2.16, "nearest_neighbours": [{"element": "N", "count": 4, "mean_charge": -2.4, "in_the_perfect_crystal": -2.41}]}}}, "second_code": {"method": "Our DFT code repeated the stable states in r²SCAN as single points on VASP's structures and spins, with its own PAW files and its own energies of the elements. It then searched each for a lower electronic state, with the spin free and the atoms held. The structures, the band edges, any change in a larger supercell and any hydrogen-like estimate are taken from the first calculation, so those aren't checked.", "levels_above_valence_band": {"(+2/+1)": {"VASP_eV": 0.27, "dft_eV": 0.27, "difference_as_percent_of_the_gap": 0.0}, "(+1/0)": {"VASP_eV": 0.89, "dft_eV": 0.89, "difference_as_percent_of_the_gap": 0.0}, "(0/−1)": {"VASP_eV": 2.04, "dft_eV": 2.05, "difference_as_percent_of_the_gap": 0.1}, "(−1/−2)": {"VASP_eV": 4.76, "dft_eV": 4.75, "difference_as_percent_of_the_gap": -0.2}}, "formation_energy_from_the_elements_in_mid_gap": {"VASP_eV": 1.29, "dft_eV": 1.21, "difference_as_percent": -5.9}, "search_by_charge": {"+2": "It found no state more than 0.05 eV lower.", "+1": "It found no state more than 0.05 eV lower.", "0": "It found no state more than 0.05 eV lower.", "−1": "It found no state more than 0.05 eV lower.", "−2": "It found no state more than 0.05 eV lower."}}}, "HSE06": {"method": {"name": "HSE06 supercell at one k-point, with the atoms relaxed from where r²SCAN left them after a search in PBEsol, and also from where the other hybrid did, and corrected for its size, with r²SCAN's changes of energy in a larger supercell of 240 atoms", "program": "Our DFT code, after the semilocal runs in VASP 6.6.1, with our own scripts for the search, the relaxations and the size correction", "known_error": "As it's run here, against 45 measured levels of 3d metals on a site (19 in Si or Ge), this method was 0.18 eV off on average, or 16% of the gap (101% at worst), where guessing mid-gap is 24% off. Any that it didn't find in the gap (7) count as at its edge. That missed our pass mark, since it often mistook the change from one guest to another. As it's run here, 30 levels of 3d metals were 0.18 eV from measured ones on average, or 21% of their mean depth. Any that it didn't find in the gap (5) count as at its edge. The tests of the method as it's run here weren't blind: the calculation, and our rules for which values count, were refined after results on those cases had been seen, though nothing was fitted to them."}, "values": {"host_band_gap_eV": 5.04, "stable_charges": [1, 0, -1, -2], "transition_levels": [{"charges": "+1/0", "above_valence_band_eV": 0.21, "below_conduction_band_eV": 4.83}, {"charges": "0/-1", "above_valence_band_eV": 1.59, "below_conduction_band_eV": 3.46}, {"charges": "-1/-2", "above_valence_band_eV": 4.88, "below_conduction_band_eV": 0.16}], "capture_of_a_carrier": {"charge_before": 0, "captures": "electron", "zero_phonon_line_eV": 3.46, "relaxation_energy_eV": 0.68, "mean_phonon_energy_meV": 89, "huang_rhys_factor": 7.7, "classical_barrier_to_nonradiative_capture_eV": 2.82, "emission_peak_if_radiative_eV": 2.77, "emission_width_at_300_K_eV": 0.6}}}, "DD-RSH-CAM": {"method": {"name": "DD-RSH-CAM supercell at one k-point, with the atoms relaxed from where r²SCAN left them after a search in PBEsol, and also from where the other hybrid did, and corrected for its size, with r²SCAN's changes of energy in a larger supercell of 240 atoms", "program": "Our DFT code, after the semilocal runs in VASP 6.6.1, with our own scripts for the search, the relaxations and the size correction", "known_error": "As it's run here, against 42 measured levels of 3d metals on a site (19 in Si or Ge), this method was 0.23 eV off on average, or 19% of the gap (89% at worst), where guessing mid-gap is 24% off. Any that it didn't find in the gap (7) count as at its edge. That missed our pass mark, since it often mistook the change from one guest to another. It gave no value for 3 more. As it's run here, 27 levels of 3d metals were 0.44 eV from measured ones on average, or 51% of their mean depth. We count that as a miss. Any that it didn't find in the gap (7) count as at its edge. It gave no value for 3 more, which may be the harder ones. The tests of the method as it's run here weren't blind: the calculation, and our rules for which values count, were refined after results on those cases had been seen, though nothing was fitted to them."}, "values": {"host_band_gap_eV": 5.89, "stable_charges": [1, 0, -1, -2], "further_charges_may_be_stable": true, "transition_levels": [{"charges": "+1/0", "above_valence_band_eV": 0.31, "below_conduction_band_eV": 5.59}, {"charges": "0/-1", "above_valence_band_eV": 1.95, "below_conduction_band_eV": 3.95}, {"charges": "-1/-2", "above_valence_band_eV": 5.65, "below_conduction_band_eV": 0.25}], "capture_of_a_carrier": {"charge_before": 0, "captures": "electron", "zero_phonon_line_eV": 3.95, "relaxation_energy_eV": 0.81, "mean_phonon_energy_meV": 89, "huang_rhys_factor": 9.1, "classical_barrier_to_nonradiative_capture_eV": 3.06, "emission_peak_if_radiative_eV": 3.14, "emission_width_at_300_K_eV": 0.65}}}}, "agreement": "The functionals r²SCAN, HSE06 and DD-RSH-CAM agree that this defect can turn positive (a donor level) or negative (an acceptor level), but not on its charges: in r²SCAN it is stable at a charge of +2, +1, 0, −1 and −2; in HSE06 and DD-RSH-CAM at +1, 0, −1 and −2. A level counts here however deep it is, and needn't dope the crystal. In DD-RSH-CAM a state at a disputed charge isn't counted, so that difference may not be real. Further charges may be stable in DD-RSH-CAM. Of the levels that can be compared, (+1/0) differs most: r²SCAN, HSE06 and DD-RSH-CAM put it 18%, 4% and 5% of the way up their gaps, and differ by 14% of the gap. These results aren't independent: the hybrids start from r²SCAN's structures and spins, or from each other's, and try no other charge, and r²SCAN takes HSE06's band edges. At a charge of +2 the two hybrids ended in different structures. Each tried the other's only where its notes say so, and no value of r²SCAN's comes from either. At a charge of +2 their spins differ, with a net moment of 0 μB in r²SCAN, 0 μB in HSE06 and 4 μB in DD-RSH-CAM. At a charge of +1 their spins differ, with a net moment of 5 μB in r²SCAN, 5 μB in HSE06 and 3 μB in DD-RSH-CAM. At a charge of −2 their spins differ, with a net moment of 2 μB in r²SCAN, 2 μB in HSE06 and 4 μB in DD-RSH-CAM.", "formation_energy_from_the_elements_in_mid_gap": {"about": "The guest comes from its element at 0 K, and any atom that it replaces returns to its own, so no compound limits their chemical potentials. The Fermi level is in the middle of HSE06's gap, and each method has its own lowest charge there. The elements have r²SCAN's structures and magnetic orders in each method, but for weak moments and moves worth under 0.05 eV, and any change that r²SCAN found in a larger supercell is added in each. Unless it's noted otherwise, the r²SCAN and rev-vdW-DF2 values are VASP's, shifted by our DFT code's difference from it on single points in r²SCAN. The HSE06 value comes from the same code and supercells as its levels, with no dispersion forces. The rev-vdW-DF2 value comes from single points in VASP on r²SCAN's structures and spins, at each charge within 0.5 eV of the lowest in r²SCAN. HSE06's and rev-vdW-DF2's formation energies haven't been checked against measurements. HSE06's value rests on elemental Co, and a hybrid is poorly suited to a magnetic metal.", "r²SCAN": {"program": "VASP, shifted towards our DFT code", "charge": -1, "energy_eV": 1.21}, "HSE06": {"program": "our DFT code", "charge": -1, "energy_eV": 0.16, "by_charge_with_fermi_level_at_valence_band_top_eV": {"+1": 0.88, "0": 1.1, "−1": 2.69, "−2": 7.57}}, "rev-vdW-DF2": {"program": "VASP, shifted towards our DFT code", "charge": -1, "energy_eV": 2.17}, "agreement": {"on_the_sign": "they agree", "spread_eV": 2.01, "spread_as_percent_of_the_mean_size": 170}}, "explaining_quantities": {"about": "These are for the first supercell, and the charges that came out stable, except those whose energy is only an estimate. Each functional relaxes from the last one's structure, and stops once it's predicted to gain under 8 meV more (16 in r²SCAN, after its first step), so distances may be a few hundredths of an Å off its own minimum, or still the last one's. One k-point can split bonds that should be equal, by as much as 6% for a soft centre in a narrow gap, and so a splitting of that size doesn't show a real distortion. A guest's move off its site may be false too. Orbitals are Kohn–Sham ones at the supercell's one k-point, which misses the band edges, and count from that functional's own valence-band top with no correction for the cell's charge, so they aren't transition levels. The nearest atoms needn't all be bonded.", "host_band_edges_on_r²SCAN's_structure_with_the_mean_potentials_aligned": {"r²SCAN": {"valence_band_top_eV": 0.0, "conduction_band_bottom_eV": 4.35}, "HSE06": {"valence_band_top_eV": -0.65, "conduction_band_bottom_eV": 4.43}}, "host_static_permittivity_in_r²SCAN_principal_values": [8.9, 9.5, 9.6], "r²SCAN": {"moments_and_shares": "within VASP's atomic spheres", "nearest_atoms_of_the_replaced_atom_Å": {"N": [1.63, 1.68, 1.71, 1.71]}, "by_charge": {"+2": {"no_atom_moved_in_this_functional": true, "nearest_atoms_Å": {"N": [1.82, 1.82, 1.83, 1.84]}, "guest_off_its_site_Å": 0.09, "largest_move_of_a_host_atom_Å": 0.16, "the_cell's_moment_μB": 0, "highest_filled_orbital": {"eV": -0.26, "percent_on_the_guest": 1}, "lowest_empty_orbital": {"eV": 0.56, "percent_on_the_guest": 59}}, "+1": {"no_atom_moved_in_this_functional": true, "nearest_atoms_Å": {"N": [1.9, 1.91, 1.93, 1.93]}, "guest_off_its_site_Å": 0.08, "largest_move_of_a_host_atom_Å": 0.25, "the_cell's_moment_μB": 5, "moment_on_the_guest_μB": 3.01, "highest_filled_orbital": {"eV": -0.18, "percent_on_the_guest": 8}, "lowest_empty_orbital": {"eV": 0.47, "percent_on_the_guest": 78}}, "0": {"nearest_atoms_Å": {"N": [1.95, 1.96, 1.97, 1.97]}, "guest_off_its_site_Å": 0.08, "largest_move_of_a_host_atom_Å": 0.29, "the_cell's_moment_μB": 4, "moment_on_the_guest_μB": 2.85, "highest_filled_orbital": {"eV": 0.41, "percent_on_the_guest": 77}, "lowest_empty_orbital": {"eV": 1.24, "percent_on_the_guest": 85}}, "-1": {"nearest_atoms_Å": {"N": [2.02, 2.04, 2.05, 2.05]}, "guest_off_its_site_Å": 0.07, "largest_move_of_a_host_atom_Å": 0.37, "the_cell's_moment_μB": 3, "moment_on_the_guest_μB": 2.51, "highest_filled_orbital": {"eV": 1.51, "percent_on_the_guest": 88}, "lowest_empty_orbital": {"eV": 3.75, "percent_on_the_guest": 89}}, "-2": {"nearest_atoms_Å": {"N": [2.09, 2.12, 2.14, 2.16]}, "guest_off_its_site_Å": 0.16, "largest_move_of_a_host_atom_Å": 0.49, "the_cell's_moment_μB": 2, "moment_on_the_guest_μB": 1.89, "highest_filled_orbital": {"eV": 3.62, "percent_on_the_guest": 90}, "lowest_empty_orbital": {"eV": 5.17, "percent_on_the_guest": 3}}}}, "HSE06": {"moments_and_shares": "Hirshfeld's and Voronoi's, in our DFT code", "nearest_atoms_of_the_replaced_atom_Å": {"N": [1.63, 1.68, 1.71, 1.71]}, "by_charge": {"+1": {"nearest_atoms_Å": {"N": [1.89, 1.9, 1.91, 1.91]}, "guest_off_its_site_Å": 0.07, "largest_move_of_a_host_atom_Å": 0.23, "the_cell's_moment_μB": 5, "moment_on_the_guest_μB": 3.18, "highest_filled_orbital": {"eV": -0.23, "percent_on_the_guest": 1}, "lowest_empty_orbital": {"eV": 1.91, "percent_on_the_guest": 73}}, "0": {"nearest_atoms_Å": {"N": [1.94, 1.96, 1.97, 1.97]}, "guest_off_its_site_Å": 0.09, "largest_move_of_a_host_atom_Å": 0.29, "the_cell's_moment_μB": 4, "moment_on_the_guest_μB": 3.01, "highest_filled_orbital": {"eV": -0.04, "percent_on_the_guest": 8}, "lowest_empty_orbital": {"eV": 2.79, "percent_on_the_guest": 79}}, "-1": {"nearest_atoms_Å": {"N": [2.03, 2.05, 2.06, 2.06]}, "guest_off_its_site_Å": 0.08, "largest_move_of_a_host_atom_Å": 0.39, "the_cell's_moment_μB": 3, "moment_on_the_guest_μB": 2.6, "highest_filled_orbital": {"eV": 0.56, "percent_on_the_guest": 21}, "lowest_empty_orbital": {"eV": 5.27, "percent_on_the_guest": 62}}, "-2": {"nearest_atoms_Å": {"N": [2.11, 2.14, 2.15, 2.18]}, "guest_off_its_site_Å": 0.16, "largest_move_of_a_host_atom_Å": 0.51, "the_cell's_moment_μB": 2, "moment_on_the_guest_μB": 1.9, "highest_filled_orbital": {"eV": 3.41, "percent_on_the_guest": 74}, "lowest_empty_orbital": {"eV": 5.87, "percent_on_the_guest": 0}}}}, "DD-RSH-CAM": {"moments_and_shares": "Hirshfeld's and Voronoi's, in our DFT code", "nearest_atoms_of_the_replaced_atom_Å": {"N": [1.63, 1.68, 1.71, 1.71]}, "by_charge": {"+2": {"is_settled": false, "nearest_atoms_Å": {"N": [1.89, 1.9, 1.9, 2.16]}, "guest_off_its_site_Å": 0.2, "largest_move_of_a_host_atom_Å": 0.33, "the_cell's_moment_μB": 4, "moment_on_the_guest_μB": 3.37, "highest_filled_orbital": {"eV": -0.24, "percent_on_the_guest": 0}, "lowest_empty_orbital": {"eV": 2.41, "percent_on_the_guest": 16}}, "+1": {"nearest_atoms_Å": {"N": [1.89, 1.9, 1.96, 2.13]}, "guest_off_its_site_Å": 0.22, "largest_move_of_a_host_atom_Å": 0.29, "the_cell's_moment_μB": 3, "moment_on_the_guest_μB": 3.2, "highest_filled_orbital": {"eV": -0.24, "percent_on_the_guest": 0}, "lowest_empty_orbital": {"eV": 1.62, "percent_on_the_guest": 8}}, "0": {"nearest_atoms_Å": {"N": [1.94, 1.96, 1.97, 1.97]}, "guest_off_its_site_Å": 0.09, "largest_move_of_a_host_atom_Å": 0.29, "the_cell's_moment_μB": 4, "moment_on_the_guest_μB": 3.3, "highest_filled_orbital": {"eV": -0.15, "percent_on_the_guest": 2}, "lowest_empty_orbital": {"eV": 4.58, "percent_on_the_guest": 66}}, "-1": {"nearest_atoms_Å": {"N": [2.06, 2.07, 2.08, 2.08]}, "guest_off_its_site_Å": 0.08, "largest_move_of_a_host_atom_Å": 0.41, "the_cell's_moment_μB": 3, "moment_on_the_guest_μB": 2.76, "highest_filled_orbital": {"eV": 0.29, "percent_on_the_guest": 10}, "lowest_empty_orbital": {"eV": 6.74, "percent_on_the_guest": 2}}, "-2": {"nearest_atoms_Å": {"N": [2.06, 2.07, 2.08, 2.08]}, "guest_off_its_site_Å": 0.08, "largest_move_of_a_host_atom_Å": 0.4, "the_cell's_moment_μB": 4, "moment_on_the_guest_μB": 2.76, "highest_filled_orbital": {"eV": 3.76, "percent_on_the_guest": 0}, "lowest_empty_orbital": {"eV": 6.31, "percent_on_the_guest": 0}}}}}, "structure": {"host": {"relaxed_in": "r²SCAN", "relaxed_by": "our DFT code", "cell": {"a": 9.766, "b": 6.092, "c": 7.183, "beta": 132.7}, "sites": [["Al", "2a", 0, 0, 0], ["Al", "2a", 0.0951, 0, 0.6771], ["Al", "2a", 0.5158, 0, 0.004], ["Al", "4b", 0.2637, 0.2519, 0.5113], ["Al", "4b", 0.3422, 0.2447, 0.1726], ["B", "2a", 0.5887, 0, 0.6741], ["N", "2a", 0.3234, 0, 0.0039], ["N", "2a", 0.4203, 0, 0.671], ["N", "2a", 0.7938, 0, 0.9766], ["N", "2a", 0.9055, 0, 0.6749], ["N", "4b", 0.0727, 0.2707, 0.5221], ["N", "4b", 0.1504, 0.2458, 0.1743]], "starting_structure": "an ordered model of a disordered alloy, made by putting other elements into a structure from the Materials Project or the Crystallography Open Database and relaxing it with the learned potential PET-OMat"}, "defect_in_r²SCAN": {"supercell_vectors_Å": [[9.766, 0.0, 0.005], [4.883, -9.137, 0.003], [-0.018, 0.0, -10.558]], "the_16_nearest_atoms_from_the_guest_by_charge_Å": {"+2": [["N", -1.82, -0.01, 0.02], ["N", 0.48, -0.01, 1.76], ["N", 0.55, 1.52, -0.85], ["N", 0.56, -1.53, -0.85], ["N", 2.98, 0.0, 0.03], ["Al", 2.42, -0.01, 1.79], ["Al", -2.45, -0.01, 1.84], ["Al", 2.51, 1.54, -0.85], ["Al", 2.51, -1.55, -0.85], ["Al", -2.52, 1.58, -0.87], ["Al", -0.07, 1.51, -2.71], ["Al", -2.52, -1.59, -0.87], ["Al", -0.07, -1.52, -2.71], ["Al", -0.06, 3.13, 0.07], ["Al", -0.06, -3.13, 0.06], ["Al", -0.06, 1.61, 2.73]], "+1": [["N", -1.9, 0.0, -0.01], ["N", 0.51, 0.0, 1.84], ["N", 0.59, 1.6, -0.91], ["N", 0.58, -1.61, -0.91], ["N", 2.97, 0.0, 0.02], ["Al", 2.41, 0.0, 1.78], ["Al", -2.46, 0.0, 1.8], ["Al", 2.5, -1.55, -0.87], ["Al", 2.5, 1.55, -0.87], ["Al", -2.52, 1.58, -0.88], ["Al", -2.52, -1.58, -0.88], ["Al", -0.04, 1.53, -2.7], ["Al", -0.05, -1.53, -2.7], ["Al", -0.03, 3.13, 0.04], ["Al", -0.03, -3.13, 0.03], ["Al", -0.04, -1.6, 2.72]], "0": [["N", 0.5, 0.0, 1.89], ["N", -1.96, 0.0, 0.01], ["N", 0.61, 1.63, -0.94], ["N", 0.61, -1.63, -0.94], ["N", 2.96, 0.0, 0.02], ["Al", 2.38, 0.0, 1.79], ["Al", -2.47, 0.0, 1.79], ["Al", 2.48, -1.56, -0.87], ["Al", 2.48, 1.56, -0.87], ["Al", -2.52, 1.56, -0.85], ["Al", -2.52, -1.56, -0.85], ["Al", -0.05, 1.54, -2.69], ["Al", -0.05, -1.54, -2.69], ["Al", -0.03, 3.1, 0.02], ["Al", -0.03, -3.11, 0.02], ["Al", -0.04, 1.59, 2.71]], "-1": [["N", -2.02, 0.0, 0.0], ["N", 0.55, 0.0, 1.97], ["N", 0.63, -1.7, -0.95], ["N", 0.63, 1.7, -0.95], ["N", 2.97, 0.0, 0.03], ["Al", 2.39, 0.0, 1.81], ["Al", -2.45, 0.0, 1.78], ["Al", 2.47, 1.56, -0.86], ["Al", 2.48, -1.56, -0.86], ["Al", -2.51, -1.55, -0.84], ["Al", -2.51, 1.55, -0.84], ["Al", -0.02, 1.55, -2.66], ["Al", -0.02, -1.55, -2.66], ["Al", -0.02, 3.11, 0.03], ["Al", -0.02, -3.11, 0.03], ["Al", -0.02, -1.57, 2.72]], "-2": [["N", 0.64, -1.78, -0.9], ["N", -2.11, 0.02, 0.1], ["N", 0.64, 1.83, -0.9], ["N", 0.52, 0.02, 2.1], ["Al", -0.07, -1.5, -2.55], ["N", 2.96, 0.02, 0.12], ["Al", -0.07, 1.54, -2.54], ["Al", 2.44, -1.53, -0.78], ["Al", 2.34, 0.03, 1.89], ["Al", 2.44, 1.58, -0.78], ["Al", -2.54, -1.51, -0.75], ["Al", -2.53, 1.56, -0.74], ["Al", -0.06, -3.1, 0.11], ["Al", -2.48, 0.03, 1.86], ["Al", -0.06, 3.13, 0.11], ["Al", -0.06, -1.54, 2.81]]}}}, "notes": {"on all the methods": ["Charges from +2 to −4 were calculated, in a supercell of 96 atoms whose images lie 9.8 Å apart. There, at one mean-value k-point, away from Γ, VASP relaxed 80 defect structures with PBEsol, and then, with r²SCAN, the best at each charge that the defect held. A relaxation stops, often at its first step in the second functional, once it is predicted to gain under 4 meV more in the first or 8 meV in the second (16 after its first step), and that gain is counted. One that runs out of steps may have up to 50 meV left. The size correction (after Kumagai and Oba) uses a static permittivity of 8.9 to 9.6 by axis. Of the structures in PBEsol, 32 began from random distortions, at charges of +2, +1, 0, −1, −2 and −3. Where PBEsol left other forms near the best there, the lowest few were relaxed in r²SCAN too. That stage found no clearly lower state that is counted.", "An electron that might trap itself beside it wasn't sought.", "Only the nearest neighbours are listed, so longer bonds may be left out.", "Every value leaves out spin–orbit coupling, which in r²SCAN hardly changes the host's gap.", "The host was relaxed with its symmetry kept. On a coarser k-mesh that both codes took, VASP's gap with the supercell's PAW files differs from our DFT code's in HSE06 by −0.005 eV (−0.1%), and in DD-RSH-CAM by −0.019 eV (−0.3%).", "DD-RSH-CAM's share of exact exchange comes from the electronic permittivity in r²SCAN, and wasn't made self-consistent. Fitted to the screening in the random-phase approximation on r²SCAN's bands, its inverse range is 1.45 Å⁻¹.", "The search can still miss a lower structure. In 91 settled defects of a random sample, twelve further random starting structures at each charge that they held lowered the least energy at some Fermi level by over 0.1 eV in 11, in r²SCAN's first supercell. The median of those falls was 0.4 eV (17% of the gap), and the largest 1.9 eV. Counting unstable charges too, 27 of 424 states fell by over 0.1 eV. This record's values include no such further random structures.", "To scale any error here, 0.1 eV is 2% of this crystal's gap in HSE06. The tests and other runs of ours that the methods' notes cite mostly used earlier builds of the programs."], "on r²SCAN": ["Aligned by the mean electrostatic potential, HSE06's valence-band top lies 0.65 eV below r²SCAN's, and its conduction-band bottom 0.08 eV above r²SCAN's, whose gap is 4.35 eV with the supercell's settings. Unless it is said below, a deep level stays put while those edges move, so its depth changes by that edge's shift.", "With r²SCAN, VASP also relaxed the states that are stable or nearly so in a larger supercell, of 240 atoms whose images lie 14.4 Å apart, and corrected them likewise. That changed their energies by −0.13 eV at +2, −0.04 eV at +1, −0.05 eV at 0, −0.11 eV at −1 and −0.21 eV at −2. The results include those changes, while the structures and the relaxation that follows a capture are the first cell's. Any other charge takes the change of the nearest one that was repeated. Counting from the valence-band top, the first cell alone gave (+2/+1) at 0.18 eV; (+1/0) at 0.89 eV; (0/−1) at 2.10 eV; (−1/−2) at 4.86 eV. A still larger cell might move (−1/−2) and the formation energy by up to as much again, either way.", "At a charge of 0, with four unpaired electrons and 79% of the atoms' spin on one Co, it has 4 N at 1.96 Å, where B had 4 N at 1.63 to 1.71 Å. At a charge of −1, with three unpaired electrons and 91% of the atoms' spin on one Co, it has 4 N at 2.02 to 2.05 Å, where B had 4 N at 1.63 to 1.71 Å. At a charge of +1, with five unpaired electrons and 68% of the atoms' spin on one Co, it has 4 N at 1.90 to 1.93 Å, where B had 4 N at 1.63 to 1.71 Å. At a charge of +2, it has 4 N at 1.83 Å, where B had 4 N at 1.63 to 1.71 Å. At a charge of −2, with two unpaired electrons and 96% of the atoms' spin on one Co, it has 4 N at 2.09 to 2.16 Å, where B had 4 N at 1.63 to 1.71 Å.", "These energies put the crystal 135 meV per atom above its competing phases of other formulas, so it is taken as level with them, which narrows the chemical potentials' range or fixes them.", "At a charge of 0 the defect can capture an electron from the conduction-band bottom, which frees 3.04 eV. The atoms then move, by 0.7 amu^½ Å in mass-weighted distance, and give 0.59 eV to phonons, so the emission peaks at 2.45 eV. Of that relaxation, 0.23 eV is the correction for the cell's size, mostly for the ions' polarisation beyond it. The motion and its forces are only those within the cell. By the forces that set off that motion, the phonons' mean energy is 89 meV, and so the Huang–Rhys factor is 6.7. That makes the band 0.54 eV wide at half its height in the cold, and 0.56 eV at 300 K. The two states' parabolas cross 2.5 eV up, which is the classical barrier to capture without light. Any error in HSE06's gap passes into these energies. Stiff modes rule the phonons' mean energy, so the Huang–Rhys factor is a lower bound. This isn't the light of a transition within Co's own d or f shells, which wasn't calculated. The electron is taken from its band's edge, though by this method it first traps itself in this crystal, by perhaps 0.32 eV, which would lower the zero-phonon line by as much. In our tests of an earlier version of this method in GaN, emission peaks were 0.15 to 0.9 eV too low, or 4 to 26% of its gap.", "Where Co has a partly filled d or f shell, its levels are less sure, since r²SCAN misplaces such a shell. That near the valence-band top, and at so high a charge, (+2/+1) may not lie in the gap at all, given the error of the correction for the cell's size.", "N₂ is taken as no richer than at 1000 K and 1 bar, and all else is at 0 K. With the Fermi level less than 0.89 eV above the valence-band top, or less than 3.05 eV below the conduction-band bottom, its energy is below zero, so it would form until it had pushed the Fermi level back. No growth is in equilibrium with so unstable a crystal. ", "The size correction reaches 2.1 eV in the first supercell, so the energy at a charge of −4 is less sure. The level (+2/+1) lies inside r²SCAN's own valence band, and would leave the gap if it moved with that edge to HSE06's. By this method, the last electron at a charge of −2 is bound hardly more deeply, if at all, than one that traps itself in the perfect crystal, which gains perhaps 0.32 eV with its self-interaction avoided. So it may belong or pass to the host, and that charge may not be stable. HSE06 often makes so wide a gap too narrow, by a few tenths of an eV or, in the widest, by over 2 eV, so levels may lie further from one edge or both than is given, and one just inside the true gap may be missed. The edges' error also passes into the formation energies of charged states, and of those with a shallow or localised carrier.", "The chemical potentials rest on energies at 0 K in r²SCAN, by our DFT code, of the elements, the host and any competing phases, each relaxed within its symmetry and searched for lower magnetic states in small cells. Those phases were picked from lists of known and predicted crystals by earlier calculations and learned potentials' estimates, so one may have been missed. Unmeasured cells that seem to be only the host with a little of the guest weren't counted."], "on HSE06": ["Our DFT code then relaxed the perfect cell and 16 of the defect's structures in HSE06, on the same lattice. The perfect cell's atoms moved by up to 0.01 Å, which gained 0.01 eV, and the defect's structures were given the same moves beforehand. The valence-band top and the gap of 5.04 eV are HSE06's by our DFT code for the crystal's own cell, whose atoms were relaxed likewise, but on a k-mesh and with its symmetry kept. That narrowed the gap by 0.04 eV.", "At each structure's end our DFT code searched for a lower electronic state, with the net spin free. The atoms were held in that search, so it can miss a state that is lower only once they have moved. For the states that count it found none more than 0.03 eV lower.", "At a charge of +2 the defect was also relaxed from the structure and spin that it has in DD-RSH-CAM, which gave no clearly lower state that it holds tightly. At a charge of +1 the defect was also relaxed from the structure and spin that it has in DD-RSH-CAM, which gave no clearly lower state that it holds tightly. At a charge of −2 the defect was also relaxed from the structure and spin that it has in DD-RSH-CAM, which gave no clearly lower state that it holds tightly. At a charge of −3 the defect was also relaxed from the structure and spin that it has in DD-RSH-CAM, which gave no clearly lower state that it holds tightly.", "With r²SCAN, VASP also relaxed the states that are stable or nearly so in a larger supercell, of 240 atoms whose images lie 14.4 Å apart, and corrected them likewise. That changed their energies by −0.13 eV at +2, −0.04 eV at +1, −0.05 eV at 0, −0.11 eV at −1 and −0.21 eV at −2. HSE06 wasn't run in that cell, and its energies at those charges are given the same changes. A still larger cell might move a level by up to as much again, either way. Any other charge takes the change of the nearest one that was repeated.", "As the Fermi level rises through the gap, the defect's charge goes from +1 to 0, then −1, then −2. (+1/0) lies 0.21 eV above the valence-band top and 4.83 eV below the conduction-band bottom. (0/−1) lies 1.59 eV above the valence-band top and 3.46 eV below the conduction-band bottom. (−1/−2) lies 4.88 eV above the valence-band top and 0.16 eV below the conduction-band bottom.", "Counting from the valence-band top, the study from r²SCAN's energies, in HSE06's gap of 5.08 eV on r²SCAN's structure, has (+2/+1) at 0.27 eV; (+1/0) at 0.89 eV; (0/−1) at 2.04 eV; (−1/−2) at 4.76 eV.", "At a charge of 0, with four unpaired electrons and 75% of the atoms' spin on one Co, it has 4 N at 1.94 to 1.97 Å, where B had 4 N at 1.63 to 1.71 Å. At a charge of +1, with five unpaired electrons and 64% of the atoms' spin on one Co, it has 4 N at 1.89 to 1.91 Å, where B had 4 N at 1.63 to 1.71 Å. At a charge of −1, with three unpaired electrons and 87% of the atoms' spin on one Co, it has 4 N at 2.03 to 2.06 Å, where B had 4 N at 1.63 to 1.71 Å. At a charge of −2, with two unpaired electrons and 92% of the atoms' spin on one Co, it has 4 N at 2.11 to 2.18 Å, where B had 4 N at 1.63 to 1.71 Å.", "The defect's own relaxation in HSE06 gained 0.05 eV at +2, 0.02 eV at +1, 0.01 eV at 0, 0.01 eV at −1, 0.03 eV at −2, 0.03 eV at −3 and 0.03 eV at −4.", "At a charge of 0 the defect can capture an electron from the conduction-band bottom, which frees 3.46 eV. The atoms then move, by 0.8 amu^½ Å in mass-weighted distance, and give 0.68 eV to phonons, so the emission peaks at 2.77 eV. Of that relaxation, 0.24 eV is the correction for the cell's size, mostly for the ions' polarisation beyond it. The motion and its forces are only those within the cell. By the forces that set off that motion, the phonons' mean energy is 89 meV, and so the Huang–Rhys factor is 7.7. That makes the band 0.58 eV wide at half its height in the cold, and 0.60 eV at 300 K. The two states' parabolas cross 2.8 eV up, which is the classical barrier to capture without light. Any error in HSE06's gap passes into these energies. Stiff modes rule the phonons' mean energy, so the Huang–Rhys factor is a lower bound. This isn't the light of a transition within Co's own d or f shells, which wasn't calculated. This hybrid's light, as it's calculated here, wasn't checked against measurement.", "Where Co has a partly filled d or f shell, its levels are less sure, since its starting structures and spins come from semilocal functionals, and a hybrid too can misplace such a shell. That near the conduction-band bottom, and at so high a charge, (−1/−2) may not lie in the gap at all, given the error of the correction for the cell's size.", "In the study in r²SCAN, the last electron at a charge of −2 is bound hardly more deeply, if at all, than one that traps itself in the perfect crystal, which gains perhaps 0.32 eV with its self-interaction avoided. So it may belong or pass to the host, and that charge may not be stable. HSE06 often makes so wide a gap too narrow, by a few tenths of an eV or, in the widest, by over 2 eV, so levels may lie further from one edge or both than is given, and one just inside the true gap may be missed.", "The search can miss holes that are trapped on separate anions, and the hybrid was given a further start for them only where its notes say so, on one choice of atoms. So a state with several holes may lie lower than any here, by some tenths of an eV or more, which would move or add levels on the valence band's side."], "on DD-RSH-CAM": ["Our DFT code then relaxed the perfect cell and 13 of the defect's structures in DD-RSH-CAM, on the same lattice. The perfect cell's atoms hardly moved. The valence-band top and the gap of 5.89 eV are DD-RSH-CAM's by our DFT code for the crystal's own cell, whose atoms were relaxed likewise, but on a k-mesh and with its symmetry kept. That hardly changed the gap. DD-RSH-CAM's share of exact exchange falls from 100% at short range to 23% at long range, which is the inverse of the crystal's electronic permittivity, and is half way between at 0.3 Å.", "At a charge of +2 the last holes include some on the host's atoms, up to 6.3 Å from the guest. Where we could compare them in other crystals, most such distant holes were hardly deeper, if at all, than one that is trapped in the perfect crystal. So that charge isn't counted. Whether a charge more positive than +1 is stable isn't known.", "At each structure's end our DFT code searched for a lower electronic state, with the net spin free. The atoms were held in that search, so it can miss a state that is lower only once they have moved. At a charge of +2 the state that counts is that search's, with four unpaired electrons, and lies 2.07 eV below the state with no net spin from which the search began, which is part of its gain on relaxing. At a charge of +1 the state that counts is that search's, with three unpaired electrons, and lies 0.47 eV below the state with one unpaired electron from which the search began, which is part of its gain on relaxing.", "At a charge of +2 the defect was also relaxed from the structure and spin that it has in HSE06, which gave no clearly lower state that it holds tightly.", "With r²SCAN, VASP also relaxed the states that are stable or nearly so in a larger supercell, of 240 atoms whose images lie 14.4 Å apart, and corrected them likewise. That changed their energies by −0.13 eV at +2, −0.04 eV at +1, −0.05 eV at 0, −0.11 eV at −1 and −0.21 eV at −2. DD-RSH-CAM wasn't run in that cell, and its energies at those charges are given the same changes. A still larger cell might move a level by up to as much again, either way. Any other charge takes the change of the nearest one that was repeated.", "As the Fermi level rises through the gap, the defect's charge seems to go from +2 to +1, then 0, then −1, then −2. (+2/+1) isn't settled, and came out 0.23 eV above the valence-band top and 5.67 eV below the conduction-band bottom. (+1/0) lies 0.31 eV above the valence-band top and 5.59 eV below the conduction-band bottom. (0/−1) lies 1.95 eV above the valence-band top and 3.95 eV below the conduction-band bottom. (−1/−2) lies 5.65 eV above the valence-band top and 0.25 eV below the conduction-band bottom.", "Counting from the valence-band top, the study from r²SCAN's energies, in HSE06's gap of 5.1 eV, has (+2/+1) at 0.27 eV; (+1/0) at 0.89 eV; (0/−1) at 2.04 eV; (−1/−2) at 4.76 eV. That puts (+2/+1) 4.82 eV, (+1/0) 4.20 eV, (0/−1) 3.04 eV and (−1/−2) 0.32 eV below HSE06's conduction-band bottom.", "At a charge of 0, with four unpaired electrons and 82% of the atoms' spin on one Co, it has 4 N at 1.94 to 1.97 Å, where B had 4 N at 1.63 to 1.71 Å. At a charge of +1, with three unpaired electrons and 74% of the atoms' spin on one Co, it has 4 N at 1.89 to 2.13 Å, where B had 4 N at 1.63 to 1.71 Å. At a charge of −1, with three unpaired electrons and 92% of the atoms' spin on one Co, it has 4 N at 2.08 Å, where B had 4 N at 1.63 to 1.71 Å. At a charge of +2, with four unpaired electrons and 56% of the atoms' spin on one Co, it has 4 N at 1.89 to 2.16 Å, where B had 4 N at 1.63 to 1.71 Å. At a charge of −2, with four unpaired electrons and 69% of the atoms' spin on one Co, it has 4 N at 2.07 Å, where B had 4 N at 1.63 to 1.71 Å.", "The defect's own relaxation in DD-RSH-CAM gained 2.19 eV at +2, 0.90 eV at +1, 0.02 eV at 0, 0.04 eV at −1, 0.05 eV at −2, 0.05 eV at −3 and 0.06 eV at −4.", "At a charge of 0 the defect can capture an electron from the conduction-band bottom, which frees 3.95 eV. The atoms then move, by 1.0 amu^½ Å in mass-weighted distance, and give 0.81 eV to phonons, so the emission peaks at 3.14 eV. Of that relaxation, 0.25 eV is the correction for the cell's size, mostly for the ions' polarisation beyond it. The motion and its forces are only those within the cell. By the forces that set off that motion, the phonons' mean energy is 89 meV, and so the Huang–Rhys factor is 9.1. That makes the band 0.63 eV wide at half its height in the cold, and 0.65 eV at 300 K. The two states' parabolas cross 3.1 eV up, which is the classical barrier to capture without light. Any error in DD-RSH-CAM's gap passes into these energies. Stiff modes rule the phonons' mean energy, so the Huang–Rhys factor is a lower bound. This isn't the light of a transition within Co's own d or f shells, which wasn't calculated. This hybrid's light, as it's calculated here, wasn't checked against measurement.", "Where Co has a partly filled d or f shell, its levels are less sure, since its starting structures and spins come from semilocal functionals, and a hybrid too can misplace such a shell. That near the valence-band top, and at so high a charge, (+2/+1) may not lie in the gap at all, given the error of the correction for the cell's size. That near the conduction-band bottom, and at so high a charge, (−1/−2) may not lie in the gap at all, given the error of the correction for the cell's size.", "In the study in r²SCAN, the last electron at a charge of −2 is bound hardly more deeply, if at all, than one that traps itself in the perfect crystal, which gains perhaps 0.32 eV with its self-interaction avoided. So it may belong or pass to the host, and that charge may not be stable.", "The search can miss holes that are trapped on separate anions, and the hybrid was given a further start for them only where its notes say so, on one choice of atoms. So a state with several holes may lie lower than any here, by some tenths of an eV or more, which would move or add levels on the valence band's side."]}, "run_times": ["HSE06 single point, with a search for lower states, in our DFT code, 2 runs (96 atoms): 156 to 428 s each on 8 vCPUs (AMD EPYC).", "HSE06 relaxation, with a search for lower states, in our DFT code, 17 runs (96 atoms): 151 to 4,812 s each on 8 vCPUs (AMD EPYC, Intel Xeon).", "HSE06 band edges of the host in our DFT code (16 atoms): 18 s on 16 vCPUs (AMD EPYC).", "HSE06 relaxation of the host's own cell in our DFT code (16 atoms): 50 s on 8 vCPUs (AMD EPYC).", "HSE06 band edges of the host in our DFT code (16 atoms): 128 s on 8 vCPUs (Intel Xeon).", "DD-RSH-CAM single point, with a search for lower states, in our DFT code, 2 runs (96 atoms): 243 to 1,576 s each on 8 vCPUs (AMD EPYC, Intel Xeon).", "DD-RSH-CAM relaxation, with a search for lower states, in our DFT code, 15 runs (96 atoms): 151 to 19,589 s each on 8 vCPUs (AMD EPYC, Intel Xeon).", "DD-RSH-CAM band edges of the host in our DFT code (16 atoms): 27 s on 16 vCPUs (AMD EPYC).", "DD-RSH-CAM relaxation of the host's own cell in our DFT code (16 atoms): 93 s on 8 vCPUs (AMD EPYC).", "DD-RSH-CAM band edges of the host in our DFT code (16 atoms): 83 s on 8 vCPUs (AMD EPYC).", "HSE06 single point of a reference in our DFT code, 2 runs (2 to 12 atoms): 19 to 349 s each on 8 vCPUs (AMD EPYC).", "r²SCAN single point, with a search for lower states, in our DFT code, 6 runs (96 atoms): 30 to 306 s each on 8 vCPUs (AMD EPYC, Intel Xeon).", "r²SCAN single point of a reference in our DFT code, 2 runs (2 to 12 atoms): 3 to 28 s each on 8 vCPUs (AMD EPYC)."]}